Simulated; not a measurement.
{"formula": "VO2F", "space_group": "P1", "property": "spin–orbit splittings at the band edges", "method": {"name": "r²SCAN with spin–orbit coupling", "program": "dft", "known_error": "In our tests on 11 semiconductors with no atom heavier than tellurium, r²SCAN's split-off energies were typically 5% under the measured ones (in Carrier and Wei, arXiv:cond-mat/0403409), while its gaps are usually too narrow, and its spin splittings have had only one test against measurement (Sakano et al., arXiv:1205.3005)."}, "notes": ["The bands, and so the gap, were made self-consistent with spin–orbit coupling, with no atom moved.", "Coordinates of k are in the reciprocal axes of the conventional cell.", "The remaining notes are on the crystal's structure and ground state.", "The gap in r²SCAN is typically 20 to 30% too narrow, by our tests."], "values": {"r²SCAN_gap_without_the_coupling_eV": 1.86, "r²SCAN_gap_with_the_coupling_eV": 1.86, "valence_top_at": "Γ", "conduction_bottom_at": "near k = (0.02, 0.5, 0.5)", "valence_spin_splitting_meV": 0, "valence_spin_splitting_coefficient_α_eV_Å": "under 0.05", "conduction_spin_splitting_meV": 3, "conduction_spin_splitting_coefficient_α_eV_Å": "under 0.05"}, "structure": {"cell": {"a": 5.075, "b": 5.216, "c": 8.946, "alpha": 76.08, "beta": 75.23, "gamma": 61.53}, "sites": [["V", "1a", 0, 0, 0], ["V", "1a", 0.2032, 0.2533, 0.2524], ["V", "1a", 0.441, 0.5074, 0.5027], ["V", "1a", 0.7301, 0.7654, 0.7477], ["O", "1a", 0.037, 0.5501, 0.142], ["O", "1a", 0.1084, 0.6409, 0.6274], ["O", "1a", 0.1709, 0.9914, 0.1411], ["O", "1a", 0.3134, 0.3675, 0.3797], ["O", "1a", 0.4463, 0.7944, 0.3895], ["O", "1a", 0.5438, 0.0615, 0.6386], ["O", "1a", 0.8035, 0.8802, 0.8825], ["O", "1a", 0.9494, 0.3053, 0.8922], ["F", "1a", 0.3639, 0.7399, 0.884], ["F", "1a", 0.6067, 0.1311, 0.1283], ["F", "1a", 0.6842, 0.4855, 0.6411], ["F", "1a", 0.8699, 0.2348, 0.3912]], "relaxed_in": "r²SCAN", "starting_structure": "a calculated one from the Materials Project"}, "ground_state": {"method": "r²SCAN", "program": "dft", "energy_above_hull_meV_per_atom": 28, "magnetic_order": "none"}, "notes_on_the_results": {"notes": ["Without the coupling, neither edge is a threefold level that lies clear of the other bands, so no split-off energy is given.", "Spins at the valence edge: the band's two branches lie within 1 meV of each other. Near Γ they have no splitting that is linear in k, or one with a coefficient under 0.05 eV Å. The fit gives about 0.006, which is too small to be resolved here.", "Spins at the conduction edge: the band's two branches lie 2.7 meV apart. The edge lies 0.030 Å⁻¹ from the zone-boundary point k = (0, 0.5, 0.5), where time reversal makes them meet, and under 1 meV lower than the band there. Near that point they have no splitting that is linear in k, or one with a coefficient under 0.05 eV Å. The fit gives about 0.047, which is too small to be resolved here.", "The remaining notes are on the crystal's structure and ground state.", "Another structure of this formula, one from the Materials Project in space group Cc, lies 24 meV per atom below the crystal."]}, "run_times": {"this_property": ["r²SCAN+SOC single point with band energies (16 atoms, 60 k-points, with a search for the band edges over many further k-points): 54 s on 16 vCPUs (AMD EPYC)."]}}